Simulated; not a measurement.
{"formula": "Y2Pt3GaAl4", "space_group": "P-4m2", "property": "plasma frequency and Fermi velocity", "method": {"name": "r²SCAN", "program": "The DFT code and BoltzTraP2 26.3.1", "known_error": "In our tests on 28 metals, its plasma frequencies missed the measured ones by 13% in the median and were mostly too high, most of all in the magnets Fe and FeSn, at 1.7 and 2.6 times the measured."}, "notes": ["BoltzTraP2 interpolated the bands from 720 irreducible k-points. The sums over the Fermi surface are at 300 K, without spin–orbit coupling. The plasma frequency is Drude's, unscreened. All electrons are taken to have one mean free path λ, which isn't calculated. Correlations that make electrons heavier are left out."], "values": {"plasma_frequency_eV": 4.86, "rms_fermi_velocity_1e5_m_per_s": 5.29, "resistivity_times_mean_free_path_1e-16_ohm_m2": 12.2, "lowest_plasma_frequency_eV": 3.02, "highest_plasma_frequency_eV": 5.55, "resistivity_times_mean_free_path_along_best_axis_1e-16_ohm_m2": 9.38, "resistivity_times_mean_free_path_along_worst_axis_1e-16_ohm_m2": 31.4}, "structure": {"cell": {"a": 4.173, "c": 10.581}, "sites": [["Y", "2g", 0, 0.5, 0.2514], ["Pt", "1a", 0, 0, 0], ["Pt", "2g", 0, 0.5, 0.6328], ["Ga", "1b", 0.5, 0.5, 0], ["Al", "1c", 0.5, 0.5, 0.5], ["Al", "1d", 0, 0, 0.5], ["Al", "2g", 0, 0.5, 0.8624]], "relaxed_in": "r²SCAN", "starting_structure": "a calculated one from the Alexandria database"}, "ground_state": {"method": "r²SCAN", "program": "dft", "energy_above_hull_meV_per_atom": 47, "magnetic_order": "none"}, "notes_on_the_results": {"notes": ["The plasma frequency is 5.55 eV in the ab plane and 3.02 along c, with a root mean square of 4.86. On their own k-mesh, these sums have 0.59 states per eV and atom at the Fermi level.", "The resistivity times λ is 9.38 × 10⁻¹⁶ Ω m² in the ab plane and 31.4 along c, with a harmonic mean of 12.2."]}, "run_times": {"this_property": ["r²SCAN single point with band energies (10 atoms, 256 k-points, bands at 50 k-points): 17 s on 4 vCPUs (Intel Xeon).", "r²SCAN single point with band energies, 6 runs (10 atoms, 256 k-points): from 10 s (bands at 126 k-points) to 21 s (bands at 720 k-points) on 16 vCPUs (AMD EPYC), summing to 92 s.", "BoltzTraP2, band interpolation and Boltzmann transport, 4 runs (10 atoms, 7 bands): from 5 s (50 irreducible k-points) to 7 s (720 irreducible k-points) on 4 vCPUs (AMD EPYC), summing to 23 s.", "Together these used 27 vCPU-minutes."]}}